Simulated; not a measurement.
{"formula": "Ti3Te4", "space_group": "C2/m", "property": "dilute substitutional solute", "of": {"solute": "Al"}, "method": {"name": "r²SCAN+rVV10 supercell, relaxed in a fixed cell and corrected for its strain", "program": "dft", "known_error": "In pure non-magnetic metals, plain r²SCAN missed 22 measured heats of solution by 0.13 eV on average and up to 0.5, 32 changes of volume by 0.6 Å³ and up to 3.8, with transition metals' the worst, and 18 bindings with a vacancy by 0.07 eV and up to 0.2, and all three heats at saturation were 0.3 to 0.7 eV too high; no compound was checked; no magnet was checked in this functional."}, "notes": ["One atom of Al took the place of one of Ti or Te in a ferrimagnetic supercell of 56 atoms that repeats every 10.4 Å, and the atoms were relaxed in the fixed cell. Each of four unlike sites was calculated.", "An element's sites are numbered in the order in which the structure lists them.", "The values leave out spin–orbit coupling.", "The remaining notes are on the crystal's structure and ground state.", "r²SCAN+rVV10 can give a metal moments that are too large, or that the real one lacks, and can choose the wrong order."], "values": {"replaces": "Ti", "site": ["Ti", "2a", 0, 0, 0], "heat_of_solution_from_its_element_eV": 0.31, "chemical_potential_of_the_replaced_atom_for_that_heat_from_its_element_eV": -0.99, "heat_of_solution_at_saturation_eV": 0.56, "change_of_volume_Å3_per_solute_atom": 1.5}, "structure": {"cell": {"a": 14.501, "b": 3.855, "c": 6.981, "beta": 117.95}, "sites": [["Ti", "2a", 0, 0, 0], ["Ti", "4i", 0.2505, 0, 0.298], ["Te", "4i", 0.1091, 0, 0.4516], ["Te", "4i", 0.3635, 0, 0.0312]], "relaxed_in": "r²SCAN+rVV10", "starting_structure": "a calculated one from the Materials Project"}, "ground_state": {"method": "r²SCAN+rVV10", "program": "dft", "energy_above_hull_meV_per_atom": 0, "magnetic_order": "ferrimagnetic"}, "notes_on_the_results": {"notes": ["Its heat of solution on Ti1 is 0.31 eV, counted from fcc Al (space group Fm-3m). That is for the growth of the host that favours the solute most, with a chemical potential, counted from the element at 0 K, of −0.99 eV for Ti, in equilibrium with solid Ti₅Te₈ from the Materials Project. The heat would be 0.43 eV on Ti2, 1.53 eV on Te2 and 1.66 eV on Te1, in the growth that favours each. So those differences needn't be site preferences. The Al prefers the site of Ti1 to that of Te2 by 1.57 eV where the host is grown poorest in Ti, and the site of Ti1 to that of Te2 by 0.75 eV where it is poorest in Te. At saturation the heat on Ti1 is 0.56 eV, with chemical potentials, counted from the elements at 0 K, of −0.26 eV for Al and −0.99 eV for Ti, in equilibrium with solid TiAl₃ and solid Ti₅Te₈ from the Materials Project. The higher the heat at saturation, the less dissolves.", "With the Al on Ti1, relaxing moves the nearest atoms: 6 Te by 0.01 Å inwards; 2 Ti by 0.01 Å inwards. The Al stays on the site, and as nearest neighbours has 6 Te at 2.78 to 2.83 Å and 2 Ti at 3.22 Å. By the cell's stress and the host's bulk modulus, each atom of Al would swell the crystal by 1.5 Å³, or 6% of a mean atom's volume. The Al has next to no moment. It changes the crystal's net moment by +2.21 μB.", "On Ti2 the Al would change the volume by +5.2 Å³, and has 6 Te at 2.69 to 2.90 Å and 1 Ti at 3.28 Å. On Te2 it would change the volume by −10.6 Å³, and has 5 Ti at 2.72 to 2.98 Å. On Te1 it would change the volume by −11.1 Å³, and has 4 Ti at 2.63 to 2.76 Å and 1 Te at 3.14 Å.", "No site between the atoms was calculated. Each cell was relaxed again after the Al had been pushed 0.3 Å off its place, so that no symmetry could hold it. That lowered the cell's energy by 0.04 eV for the lone Al on Ti1 and 0.08 eV for the lone Al on Te1, and the results above are for those forms. A lower form may still have been missed. Zero-point motion and the entropy of vibrations are left out."]}, "run_times": {"this_property": ["Choice of a supercell: 4 s on 16 vCPUs (AMD EPYC).", "r²SCAN+rVV10 single point (7 atoms, 864 k-points, spin-polarised): 2.9 min on 16 vCPUs (AMD EPYC).", "r²SCAN+rVV10 single point, 12 runs (spin-polarised): from 2.3 min (7 atoms, 864 k-points) to 25 min (56 atoms, 108 k-points) on 16 vCPUs (AMD EPYC), summing to 1.9 h.", "r²SCAN+rVV10 relaxation in a fixed cell, 14 runs (56 atoms, 18 k-points, spin-polarised): from 99 s (4 steps) to 27 min (11 steps) on 16 vCPUs (AMD EPYC), summing to 1.9 h.", "Together these used 62 vCPU-hours.", "Its runs, timed or not, include those on the perfect crystal, but not any shared ones behind its elements' energies and its competing phases."]}}